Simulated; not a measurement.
{"material": "Pd₅B₂ on 3C-SiC(001)", "family": "contacts to silicon carbide", "design": {"semiconductor": "3C-SiC", "face": "(001)", "contact": "Pd5B2"}, "name": "Pd₅B₂ on 3C-SiC(001)", "semiconductor": "3C-SiC", "semiconductor_face": "(001)", "contact": "Pd5B2", "contact_structure": "relaxed from COD 1525620", "contact_space_group": "C2/c", "spin": "none, so any magnetic order is left out", "terminating_element": null, "segregated_element": null, "method": "Periodic cells of alternating semiconductor and contact, each with two interfaces and its own orientation of the contact, which takes the strain. The learned potential PET-MAD chose each cell's endings and arrangement. Our DFT code then relaxed all but the semiconductor's middle in r²SCAN (PAW, 480 eV). A barrier joins r²SCAN's Fermi level to the bulk's HSE06 band edges through the electrostatic potential in that middle, with spin–orbit coupling in the valence edge. It and the interface energy are means of the cell's two interfaces. The interface energy is against the bulk semiconductor and the strained contact, whose strain energy is the learned potential's, at the chemical potentials given, which are in the middle of any range that is left free, and against the pure element for any added atoms. That with no reservoir has each cell at the potentials that favour it least, of those that the two crystals allow. A relaxation has settled once its forces are under 0.12 eV/Å and the next step promises under 0.03 eV, or once they are under 0.35 eV/Å and two steps have gained under 0.03 eV.", "check_against_measurements": {"summary": "This method failed its comparison with measurements on such contacts. Against 8 published barriers of cleanly laid or reacted contacts on bare 6H-SiC, it was 0.39 eV off (root mean square), and 0.18 eV too high on average. Seven more, on oxygen-covered 3C-SiC, were 0.71 eV too low. Over all 15, the difference between two contacts was 0.51 eV off, which is worse than the 0.41 eV of predicting none, and had the right sign in only 12 of 23 pairs that differ by 0.2 eV or more. Most compounds, and interface energies, are unchecked. The calculated gaps are 0.11 to 0.14 eV under the measured ones in Hara's thesis (Kyoto University). So these values are this method's, and aren't known to be a real contact's.", "properties": {}}, "notes": ["with one cell, the barrier is that of the arrangement found, and another search could give a different one", "every interface is clean and at 0 K; the search lets the outer 3 to 4 Å of each crystal mix, which for a reactive metal can take up most or all of the contact, as that may be only 11 Å thick", "the search is short and can miss the lowest arrangement, and the barriers have no image lowering or band bending", "the k-mesh is shifted to leave out the zone's centre, so states at a band's very edge aren't sampled; a negative barrier means that the Fermi level lies in the band, and its size is rough", "VASP supplied the band edges' small steps from the k-mesh to the true extrema, and the spin–orbit shift"], "electron_barrier_eV": 0.84, "hole_barrier_eV": 1.38, "hse06_band_gap_eV": 2.22, "interface_energy_J_per_m2": 1.3, "interface_energy_with_no_reservoir_J_per_m2": 1.84, "values_are": "means over the cells", "cells_without_a_result": 0, "barrier_standard_error_eV": 0.27, "barrier_standard_error_is": "from the 0.27 eV by which such a contact's cells usually scatter", "chemical_potentials_against_the_elements_eV": {"Si": -0.36, "C": -0.36, "Pd": -0.19, "B": -0.47}, "cells": [{"contact_face": "(110)", "contact_strains_percent": [1.2, -0.3], "area_angstrom2": 75.8, "formula": "C72B22Pd67Si80", "electron_barrier_eV": 0.84, "hole_barrier_eV": 1.38, "interface_energy_J_per_m2": 1.3, "k_mesh": [4, 2, 1], "largest_force_eV_per_angstrom": 0.04, "relaxation_settled": true, "thickest_mixed_layer_angstrom": 0.0, "contact_atoms": 89, "contact_atoms_over_3.6_angstrom_from_the_semiconductors": 67, "structure_from_the_learned_potential": {"lattice_angstrom": [[3.079, 6.157, 0.0], [-9.236, 6.157, 0.0], [6.104, -1.108, 37.207]], "species": ["Pd", "Pd", "B", "B", "Pd", "Pd", "B", "Pd", "Pd", "B", "Pd", "Pd", "Pd", "Pd", "Pd", "Pd", "Pd", "Pd", "Pd", "Si", "Si", "Si", "Si", "Si", "Si", "Si", "Si", "C", "C", "C", "C", "C", "C", "C", "C", "Si", "Si", "Si", "Si", "Si", "Si", "Si", "Si", "C", "C", "C", "C", "C", "C", "C", "C", "Si", "Si", "Si", "Si", "Si", "Si", "Si", "Si", "C", "C", "C", "C", "C", "C", "C", "C", "Si", "Si", "Si", "Si", "Si", "Si", "Si", "Si", "C", "C", "C", "C", "C", "C", "C", "C", "Si", "Si", "Si", "Si", "Si", "Si", "Si", "Si", "C", "C", "C", "C", "C", "C", "C", "C", "Si", "Si", "Si", "Si", "Si", "Si", "Si", "Si", "C", "C", "C", "C", "C", "C", "C", "C", "Si", "Si", "Si", "Si", "Si", "Si", "Si", "Si", "C", "C", "C", "C", "C", "C", "C", "C", "Si", "Si", "Si", "Si", "Si", "Si", "Si", "Si", "C", "C", "C", "C", "C", "C", "C", "C", "Si", "Si", "Si", "Si", "Si", "Si", "Si", "Si", "C", "C", "C", "C", "C", "C", "C", "C", "Si", "Si", "Si", "Si", "Si", "Si", "Si", "Si", "Pd", "Pd", "Pd", "Pd", "Pd", "Pd", "Pd", "Pd", "Pd", "Pd", "Pd", "B", "Pd", "B", "B", "B", "Pd", "Pd", "Pd", "Pd", "Pd", "Pd", "Pd", "Pd", "B", "B", "Pd", "Pd", "Pd", "Pd", "B", "B", "Pd", "Pd", "Pd", "Pd", "Pd", "Pd", "B", "B", "Pd", "Pd", "Pd", "Pd", "B", "B", "Pd", "Pd", "Pd", "Pd", "Pd", "Pd", "B", "B", "Pd", "Pd", "Pd", "Pd", "B", "B", "Pd", "Pd", "Pd", "Pd", "Pd", "Pd", "B", "B", "Pd", "Pd"], "cartesian_positions_angstrom": [[-0.53, 5.961, -14.52], [-5.036, 9.036, -14.289], [-7.463, 7.8, -14.327], [-2.683, 5.364, -14.462], [-4.106, 3.331, -14.13], [-8.22, 5.818, -14.124], [-3.046, 9.237, -13.954], [-1.401, 1.421, -14.13], [-4.553, 6.088, -13.784], [1.888, 5.629, -13.476], [0.742, 3.064, -13.422], [-6.227, 4.518, -12.259], [-6.333, 7.562, -12.201], [-6.328, 10.452, -12.086], [-3.03, 7.782, -12.211], [-2.815, 4.772, -12.155], [0.116, 5.221, -12.017], [-0.012, 7.967, -12.046], [-0.023, 0.983, -11.912], [-4.573, 4.618, -10.503], [-4.641, 10.774, -10.422], [-4.663, 7.698, -10.476], [-7.694, 7.68, -10.32], [1.495, 4.624, -10.272], [-1.566, 1.551, -10.313], [-1.463, 4.652, -10.316], [-1.553, 7.718, -10.365], [-4.615, 6.156, -9.343], [-4.624, 9.225, -9.313], [-7.692, 6.13, -9.252], [-4.619, 3.114, -9.298], [-7.716, 9.223, -9.231], [-1.52, 3.096, -9.238], [1.538, 6.167, -9.197], [-1.539, 6.19, -9.233], [-6.136, 6.142, -8.203], [-3.083, 9.245, -8.209], [-6.145, 9.226, -8.184], [-3.098, 6.171, -8.198], [-3.088, 3.102, -8.18], [-9.223, 6.152, -8.145], [-0.004, 3.075, -8.134], [-0.011, 6.176, -8.135], [-6.147, 7.684, -7.1], [-3.087, 7.708, -7.102], [-6.154, 4.615, -7.097], [-6.154, 10.761, -7.08], [-3.088, 4.637, -7.091], [-0.006, 7.722, -7.074], [0.006, 1.535, -7.059], [-0.005, 4.624, -7.064], [-4.616, 7.698, -5.998], [-1.55, 7.708, -5.994], [-4.612, 10.769, -5.995], [-7.682, 7.689, -5.988], [-4.622, 4.621, -5.995], [1.541, 4.616, -5.984], [-1.543, 1.546, -5.982], [-1.55, 4.626, -5.987], [1.539, 6.16, -4.9], [-1.542, 3.085, -4.898], [-4.617, 9.234, -4.902], [-7.693, 6.151, -4.902], [-7.694, 9.233, -4.901], [-1.543, 6.166, -4.903], [-4.621, 3.085, -4.901], [-4.618, 6.16, -4.904], [-6.157, 9.236, -3.81], [0.0, 0.0, -3.81], [-3.079, 6.157, -3.81], [-3.079, 9.236, -3.81], [-6.157, 6.157, -3.81], [0.0, 3.079, -3.81], [0.0, 6.157, -3.81], [-3.079, 3.079, -3.81], [-6.157, 10.775, -2.721], [0.0, 1.539, -2.721], [-3.079, 7.696, -2.721], [-6.157, 4.618, -2.721], [-6.157, 7.696, -2.721], [0.0, 4.618, -2.721], [0.0, 7.696, -2.721], [-3.079, 4.618, -2.721], [-4.618, 7.696, -1.633], [-4.618, 10.775, -1.633], [-1.539, 4.618, -1.633], [-1.539, 7.696, -1.633], [-4.618, 4.618, -1.633], [-7.696, 7.696, -1.633], [1.539, 4.618, -1.633], [-1.539, 1.539, -1.633], [-4.618, 9.236, -0.544], [-7.696, 6.157, -0.544], [-1.539, 6.157, -0.544], [-4.618, 3.079, -0.544], [-4.618, 6.157, -0.544], [1.539, 3.079, -0.544], [1.539, 6.157, -0.544], [-1.539, 3.079, -0.544], [-3.079, 6.157, 0.544], [-3.079, 9.236, 0.544], [0.0, 3.079, 0.544], [0.0, 6.157, 0.544], [-3.079, 3.079, 0.544], [-6.157, 6.157, 0.544], [-6.157, 9.236, 0.544], [0.0, 0.0, 0.544], [-3.079, 7.696, 1.633], [-6.157, 4.618, 1.633], [0.0, 4.618, 1.633], [0.0, 7.696, 1.633], [-3.079, 4.618, 1.633], [-6.157, 7.696, 1.633], [-6.157, 10.775, 1.633], [0.0, 1.539, 1.633], [-1.539, 4.618, 2.721], [-1.539, 7.696, 2.721], [-7.696, 7.696, 2.721], [1.539, 4.618, 2.721], [-1.539, 1.539, 2.721], [-4.618, 4.618, 2.721], [-4.618, 7.696, 2.721], [-4.618, 10.775, 2.721], [-1.539, 6.157, 3.81], [-4.618, 3.079, 3.81], [1.539, 3.079, 3.81], [1.539, 6.157, 3.81], [-1.539, 3.079, 3.81], [-4.618, 6.157, 3.81], [-4.618, 9.236, 3.81], [-7.696, 6.157, 3.81], [-0.001, 3.08, 4.907], [-0.003, 6.155, 4.906], [-6.156, 6.162, 4.893], [-6.158, 9.233, 4.901], [-9.238, 6.163, 4.897], [-3.077, 3.07, 4.905], [-3.072, 6.151, 4.896], [-3.077, 9.236, 4.901], [-6.177, 10.783, 5.977], [-6.145, 4.631, 5.976], [-3.076, 7.686, 5.981], [-3.062, 4.61, 5.987], [-0.005, 1.54, 6.002], [0.002, 7.686, 6.01], [-0.008, 4.62, 6.01], [-6.157, 7.691, 5.994], [-4.624, 10.79, 7.035], [-1.534, 1.527, 7.105], [1.536, 4.623, 7.09], [-7.693, 7.683, 7.09], [-4.597, 4.635, 7.069], [-1.557, 7.696, 7.09], [-4.608, 7.673, 7.079], [-1.548, 4.606, 7.113], [-4.611, 9.241, 8.078], [-7.698, 6.143, 8.165], [-4.618, 3.102, 8.138], [1.548, 6.148, 8.211], [1.531, 3.085, 8.181], [-1.576, 6.159, 8.191], [-1.528, 3.046, 8.22], [-4.596, 6.147, 8.202], [-6.121, 9.223, 9.175], [-3.103, 9.508, 9.215], [-0.02, 6.154, 9.25], [-9.208, 6.086, 9.336], [-3.111, 3.064, 9.265], [-6.165, 5.898, 9.296], [0.026, 3.032, 9.348], [-3.096, 6.189, 9.393], [-0.463, 4.636, 10.92], [-0.44, 7.657, 10.954], [-5.838, 7.662, 10.832], [-5.225, 10.521, 10.872], [-3.29, 4.487, 11.092], [0.697, 1.464, 11.015], [-3.154, 8.018, 10.961], [1.765, 5.916, 11.668], [-6.028, 5.325, 12.114], [-1.373, 2.536, 12.408], [-2.046, 6.227, 12.774], [0.104, 6.612, 12.836], [-6.857, 9.301, 12.752], [-4.721, 9.659, 12.836], [-6.806, 7.02, 13.164], [-2.276, 4.1, 13.361], [0.104, 4.559, 13.569], [-4.636, 7.576, 13.32], [-5.341, 11.56, 13.531], [-0.722, 8.464, 13.632], [-3.172, 9.7, 14.216], [1.489, 6.73, 14.4], [-3.878, 5.053, 14.394], [0.796, 1.91, 14.493], [-2.6, 7.655, 14.398], [2.06, 4.663, 14.54], [-6.336, 6.293, 15.188], [-1.709, 3.292, 15.326], [-1.305, 6.173, 15.412], [-5.918, 9.234, 15.324], [-5.088, 4.801, 16.146], [-0.427, 1.764, 16.22], [-3.801, 7.401, 16.134], [0.832, 4.301, 16.25], [-1.412, 8.916, 16.305], [3.227, 5.825, 16.324], [-3.861, 10.199, 16.952], [0.768, 7.164, 17.019], [-5.45, 8.373, 17.201], [-0.823, 5.281, 17.276], [-3.076, 4.858, 17.285], [-7.684, 7.914, 17.323], [-5.571, 6.183, 17.857], [-0.902, 3.091, 18.012], [-3.158, 2.656, 18.029], [-7.774, 5.686, 18.034], [-1.646, 6.945, 18.352], [-6.286, 9.991, 18.282], [-4.125, 8.236, 18.958], [0.545, 5.154, 18.947], [-4.815, 3.568, 19.022], [-0.16, 0.566, 19.092], [-3.565, 6.202, 18.971], [1.032, 3.062, 19.189], [-4.269, 10.983, 19.94], [0.449, 8.004, 19.99], [-2.266, 4.695, 19.936], [-6.944, 7.686, 20.045], [-3.042, 9.323, 20.677], [1.682, 6.268, 20.674], [-4.882, 5.866, 20.539], [-0.186, 2.913, 21.093], [-2.476, 7.287, 21.086], [2.257, 4.234, 20.895], [-4.854, 8.783, 21.697], [-0.169, 5.764, 21.503], [-6.363, 6.838, 21.925], [-2.229, 3.324, 21.462], [-4.304, 3.491, 21.902], [-8.865, 6.447, 21.991]]}, "structure_relaxed_in_r2scan": {"lattice_angstrom": [[3.079, 6.157, 0.0], [-9.236, 6.157, 0.0], [6.059, -1.095, 37.145]], "species": ["Pd", "Pd", "B", "B", "Pd", "Pd", "B", "Pd", "Pd", "B", "Pd", "Pd", "Pd", "Pd", "Pd", "Pd", "Pd", "Pd", "Pd", "Si", "Si", "Si", "Si", "Si", "Si", "Si", "Si", "C", "C", "C", "C", "C", "C", "C", "C", "Si", "Si", "Si", "Si", "Si", "Si", "Si", "Si", "C", "C", "C", "C", "C", "C", "C", "C", "Si", "Si", "Si", "Si", "Si", "Si", "Si", "Si", "C", "C", "C", "C", "C", "C", "C", "C", "Si", "Si", "Si", "Si", "Si", "Si", "Si", "Si", "C", "C", "C", "C", "C", "C", "C", "C", "Si", "Si", "Si", "Si", "Si", "Si", "Si", "Si", "C", "C", "C", "C", "C", "C", "C", "C", "Si", "Si", "Si", "Si", "Si", "Si", "Si", "Si", "C", "C", "C", "C", "C", "C", "C", "C", "Si", "Si", "Si", "Si", "Si", "Si", "Si", "Si", "C", "C", "C", "C", "C", "C", "C", "C", "Si", "Si", "Si", "Si", "Si", "Si", "Si", "Si", "C", "C", "C", "C", "C", "C", "C", "C", "Si", "Si", "Si", "Si", "Si", "Si", "Si", "Si", "C", "C", "C", "C", "C", "C", "C", "C", "Si", "Si", "Si", "Si", "Si", "Si", "Si", "Si", "Pd", "Pd", "Pd", "Pd", "Pd", "Pd", "Pd", "Pd", "Pd", "Pd", "Pd", "B", "Pd", "B", "B", "B", "Pd", "Pd", "Pd", "Pd", "Pd", "Pd", "Pd", "Pd", "B", "B", "Pd", "Pd", "Pd", "Pd", "B", "B", "Pd", "Pd", "Pd", "Pd", "Pd", "Pd", "B", "B", "Pd", "Pd", "Pd", "Pd", "B", "B", "Pd", "Pd", "Pd", "Pd", "Pd", "Pd", "B", "B", "Pd", "Pd", "Pd", "Pd", "B", "B", "Pd", "Pd", "Pd", "Pd", "Pd", "Pd", "B", "B", "Pd", "Pd"], "cartesian_positions_angstrom": [[-0.397, 5.804, -14.58], [-4.939, 8.94, -14.336], [-7.405, 7.861, -14.309], [-2.698, 5.294, -14.424], [-4.059, 3.333, -14.161], [-8.184, 5.845, -14.077], [-2.967, 9.172, -13.818], [-1.45, 1.41, -14.05], [-4.569, 6.059, -13.783], [1.914, 5.594, -13.456], [0.667, 3.019, -13.35], [-6.196, 4.471, -12.278], [-6.358, 7.582, -12.249], [-6.312, 10.402, -12.145], [-3.04, 7.702, -12.227], [-2.806, 4.726, -12.178], [0.113, 5.296, -12.01], [-0.076, 8.032, -12.012], [-0.038, 0.916, -11.858], [-4.577, 4.611, -10.467], [-4.614, 10.776, -10.408], [-4.661, 7.697, -10.448], [-7.655, 7.699, -10.316], [1.51, 4.62, -10.288], [-1.609, 1.55, -10.303], [-1.468, 4.641, -10.311], [-1.593, 7.698, -10.33], [-4.616, 6.151, -9.323], [-4.63, 9.232, -9.3], [-7.695, 6.141, -9.255], [-4.621, 3.102, -9.278], [-7.71, 9.23, -9.23], [-1.52, 3.092, -9.23], [1.533, 6.162, -9.197], [-1.542, 6.173, -9.215], [-6.139, 6.144, -8.195], [-3.088, 9.246, -8.198], [-6.145, 9.234, -8.176], [-3.099, 6.162, -8.182], [-3.089, 3.095, -8.174], [-9.226, 6.157, -8.151], [-0.001, 3.073, -8.134], [-0.013, 6.168, -8.13], [-6.15, 7.688, -7.094], [-3.089, 7.706, -7.094], [-6.158, 4.616, -7.09], [-6.153, 10.768, -7.076], [-3.089, 4.627, -7.081], [-0.002, 7.715, -7.069], [0.006, 1.535, -7.059], [-0.004, 4.619, -7.058], [-4.618, 7.698, -5.994], [-1.549, 7.705, -5.993], [-4.613, 10.774, -5.991], [-7.685, 7.692, -5.988], [-4.624, 4.618, -5.992], [1.543, 4.616, -5.983], [-1.54, 1.544, -5.981], [-1.549, 4.623, -5.985], [1.539, 6.158, -4.897], [-1.541, 3.083, -4.896], [-4.617, 9.236, -4.9], [-7.694, 6.155, -4.898], [-7.693, 9.233, -4.898], [-1.542, 6.163, -4.9], [-4.621, 3.082, -4.899], [-4.619, 6.159, -4.902], [-6.157, 9.236, -3.81], [0.0, 0.0, -3.81], [-3.079, 6.157, -3.81], [-3.079, 9.236, -3.81], [-6.157, 6.157, -3.81], [0.0, 3.079, -3.81], [0.0, 6.157, -3.81], [-3.079, 3.079, -3.81], [-6.157, 10.775, -2.721], [0.0, 1.539, -2.721], [-3.079, 7.696, -2.721], [-6.157, 4.618, -2.721], [-6.157, 7.696, -2.721], [0.0, 4.618, -2.721], [0.0, 7.696, -2.721], [-3.079, 4.618, -2.721], [-4.618, 7.696, -1.633], [-4.618, 10.775, -1.633], [-1.539, 4.618, -1.633], [-1.539, 7.696, -1.633], [-4.618, 4.618, -1.633], [-7.696, 7.696, -1.633], [1.539, 4.618, -1.633], [-1.539, 1.539, -1.633], [-4.618, 9.236, -0.544], [-7.696, 6.157, -0.544], [-1.539, 6.157, -0.544], [-4.618, 3.079, -0.544], [-4.618, 6.157, -0.544], [1.539, 3.079, -0.544], [1.539, 6.157, -0.544], [-1.539, 3.079, -0.544], [-3.079, 6.157, 0.544], [-3.079, 9.236, 0.544], [0.0, 3.079, 0.544], [0.0, 6.157, 0.544], [-3.079, 3.079, 0.544], [-6.157, 6.157, 0.544], [-6.157, 9.236, 0.544], [0.0, 0.0, 0.544], [-3.079, 7.696, 1.633], [-6.157, 4.618, 1.633], [0.0, 4.618, 1.633], [0.0, 7.696, 1.633], [-3.079, 4.618, 1.633], [-6.157, 7.696, 1.633], [-6.157, 10.775, 1.633], [0.0, 1.539, 1.633], [-1.539, 4.618, 2.721], [-1.539, 7.696, 2.721], [-7.696, 7.696, 2.721], [1.539, 4.618, 2.721], [-1.539, 1.539, 2.721], [-4.618, 4.618, 2.721], [-4.618, 7.696, 2.721], [-4.618, 10.775, 2.721], [-1.539, 6.157, 3.81], [-4.618, 3.079, 3.81], [1.539, 3.079, 3.81], [1.539, 6.157, 3.81], [-1.539, 3.079, 3.81], [-4.618, 6.157, 3.81], [-4.618, 9.236, 3.81], [-7.696, 6.157, 3.81], [-0.001, 3.081, 4.907], [-0.002, 6.158, 4.908], [-6.157, 6.162, 4.892], [-6.16, 9.233, 4.898], [-9.24, 6.165, 4.896], [-3.075, 3.072, 4.904], [-3.071, 6.154, 4.896], [-3.077, 9.235, 4.898], [-6.175, 10.783, 5.97], [-6.147, 4.629, 5.972], [-3.076, 7.689, 5.98], [-3.06, 4.613, 5.982], [-0.0, 1.543, 6.001], [-0.0, 7.692, 6.008], [-0.003, 4.62, 6.007], [-6.159, 7.692, 5.989], [-4.629, 10.787, 7.024], [-1.534, 1.533, 7.101], [1.54, 4.626, 7.086], [-7.691, 7.69, 7.09], [-4.596, 4.632, 7.056], [-1.556, 7.702, 7.09], [-4.611, 7.678, 7.07], [-1.541, 4.613, 7.107], [-4.61, 9.245, 8.067], [-7.705, 6.139, 8.147], [-4.615, 3.112, 8.137], [1.556, 6.153, 8.204], [1.542, 3.087, 8.181], [-1.571, 6.165, 8.186], [-1.53, 3.057, 8.212], [-4.598, 6.147, 8.183], [-6.112, 9.244, 9.186], [-3.105, 9.459, 9.202], [-0.008, 6.17, 9.251], [-9.208, 6.1, 9.33], [-3.103, 3.094, 9.272], [-6.169, 5.944, 9.264], [0.026, 3.038, 9.329], [-3.096, 6.166, 9.364], [-0.465, 4.638, 10.912], [-0.459, 7.674, 10.991], [-5.839, 7.655, 10.839], [-5.147, 10.529, 10.892], [-3.326, 4.518, 11.137], [0.691, 1.484, 11.024], [-3.197, 7.967, 10.954], [1.77, 5.911, 11.681], [-6.028, 5.378, 12.189], [-1.388, 2.548, 12.399], [-2.05, 6.245, 12.778], [0.128, 6.622, 12.797], [-6.873, 9.314, 12.726], [-4.732, 9.672, 12.843], [-6.834, 7.059, 13.195], [-2.246, 4.123, 13.368], [0.109, 4.562, 13.543], [-4.62, 7.605, 13.32], [-5.345, 11.536, 13.591], [-0.721, 8.423, 13.68], [-3.18, 9.701, 14.231], [1.483, 6.718, 14.389], [-3.905, 5.03, 14.33], [0.773, 1.914, 14.456], [-2.589, 7.651, 14.398], [2.062, 4.656, 14.548], [-6.343, 6.314, 15.19], [-1.718, 3.302, 15.294], [-1.297, 6.146, 15.411], [-5.925, 9.204, 15.313], [-5.091, 4.805, 16.114], [-0.449, 1.748, 16.195], [-3.784, 7.406, 16.142], [0.836, 4.283, 16.234], [-1.44, 8.912, 16.313], [3.189, 5.81, 16.33], [-3.88, 10.227, 16.923], [0.747, 7.174, 17.0], [-5.453, 8.361, 17.189], [-0.832, 5.272, 17.253], [-3.09, 4.844, 17.267], [-7.708, 7.885, 17.309], [-5.556, 6.174, 17.843], [-0.904, 3.075, 17.976], [-3.18, 2.664, 18.019], [-7.798, 5.719, 18.015], [-1.662, 6.926, 18.359], [-6.31, 9.969, 18.273], [-4.136, 8.235, 18.938], [0.519, 5.16, 18.92], [-4.858, 3.547, 19.023], [-0.197, 0.545, 19.128], [-3.57, 6.199, 18.975], [1.038, 3.064, 19.156], [-4.284, 10.986, 19.881], [0.434, 8.018, 19.956], [-2.279, 4.657, 19.906], [-6.913, 7.67, 19.997], [-3.03, 9.383, 20.741], [1.678, 6.337, 20.784], [-4.855, 5.809, 20.557], [-0.145, 2.853, 21.004], [-2.513, 7.288, 21.07], [2.236, 4.265, 20.866], [-4.89, 8.753, 21.611], [-0.215, 5.767, 21.446], [-6.41, 6.764, 21.882], [-2.147, 3.337, 21.477], [-4.243, 3.389, 21.933], [-8.775, 6.374, 22.037]]}}], "notes_on_the_results": {"notes": ["the search could add or remove atoms at the chemical potentials given, as if from a reservoir, and the interface energy includes what that gained; had the two crystals been their only source, with pure elements left over, the same cells would give 1.84 J/m², or less if those elements reacted in turn"]}, "run_times": ["structure search with the learned potential PET-MAD (241 atoms): 1,335 s on 16 vCPUs (AMD EPYC).", "r²SCAN relaxation in our DFT code (241 atoms): 419 s on 16 vCPUs (AMD EPYC).", "r²SCAN single point in our DFT code (241 atoms): 693 s on 16 vCPUs (AMD EPYC)."]}